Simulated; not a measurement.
{"formula": "Pd7GaTe2", "space_group": "I4/mmm", "property": "relaxed structure and formation energy", "method": {"name": "r²SCAN", "program": "dft", "known_error": "On compounds other than oxides and halides in our tests, it missed measured formation enthalpies by 0.06 eV per atom and volumes by 1.6% on average. Its competing phases and elements may have used any of our builds. Put on one zero, their energies agreed within 0.13 meV per atom in nine of ten, but about one magnetic run in fifty ended in another state."}, "notes": ["A learned potential took the relaxation's first steps, and DFT finished it. No distortion of lower symmetry was looked for, except any that an order of spins or orbitals brings, so the crystal may be unstable against one.", "The values with spin–orbit coupling rest on a further run, with no atom moved. All the others leave it out.", "The hull is built from a list of measured and predicted phases of these elements, in the same method. Most of those were relaxed by a learned potential and then loosely by DFT, which in a few left the potential's cell as it was.", "In our tests the cohesive energies of 22 transition metals missed by 0.4 eV per atom on average, and a compound carries its elements' errors in proportion.", "The states at the Fermi level are averaged over about 0.1 eV.", "A label such as Pd1 counts that element's sites, in the structure's order.", "Our list of phases has no other structure of this formula, so none was compared."], "values": {"formation_energy_eV_per_atom": -0.363, "energy_above_hull_meV_per_atom": 47, "cohesive_energy_eV_per_atom": 3.97, "band_gap_eV": 0.0, "states_at_fermi_level_per_eV_per_atom": 0.46, "unenhanced_sommerfeld_coefficient_mJ_per_K2_per_mol_of_atoms": 1.08, "density_g_per_cm3": 10.03, "volume_Å3_per_atom": 17.71, "magnetic_order": "none", "formation_energy_with_spin_orbit_eV_per_atom": -0.354, "band_gap_with_spin_orbit_eV": 0.0, "states_at_fermi_level_with_spin_orbit_per_eV_per_atom": 0.46, "dimensions_of_bonding": 3, "is_polar": false, "nearest_neighbours_Å": {"Pd–Te": 2.69, "Pd–Ga": 2.72, "Pd–Pd": 2.72}, "neighbours": {"Pd1": "8 Pd at 2.72 Å and 4 Ga at 2.83 Å [cuboctahedron]", "Pd2": "4 Te at 2.74 Å and 4 Pd at 2.83 Å [PdTe₄ tetrahedron, angles 94 to 118°]", "Pd3": "2 Te at 2.69 Å, 6 Pd (2 at 2.72 and 4 at 2.83 Å) and 2 Ga at 2.72 Å", "Ga": "12 Pd (8 at 2.72 and 4 at 2.83 Å) [cuboctahedron]", "Te": "8 Pd (4 at 2.69 and 4 at 2.74 Å) [distorted TePd₈ cube]"}, "lowest_mixture_of_other_formulas": [{"formula": "Pd3Te2", "space_group": "R32", "share_of_atoms": 0.4, "formation_energy_eV_per_atom": -0.398, "structure_is_from": "OQMD"}, {"formula": "Pd13Ga5", "space_group": "C2/m", "share_of_atoms": 0.36, "formation_energy_eV_per_atom": -0.558, "structure_is_from": "the Materials Project"}, {"formula": "Pd5Te", "space_group": "C2/m", "share_of_atoms": 0.24, "formation_energy_eV_per_atom": -0.208, "structure_is_by_analogy": true}], "energy_above_that_mixture_meV_per_atom": 47}, "structure": {"cell": {"a": 4.007, "c": 22.059}, "sites": [["Pd", "2a", 0, 0, 0], ["Pd", "4d", 0, 0.5, 0.25], ["Pd", "8g", 0, 0.5, 0.0837], ["Ga", "2b", 0, 0, 0.5], ["Te", "4e", 0, 0, 0.1652]], "relaxed_in": "r²SCAN", "before_relaxation": {"source": "a calculated one from the Alexandria database", "space_group": "I4/mmm", "cell": {"a": 4.035, "c": 22.253}, "sites": [["Pd", "2a", 0, 0, 0], ["Pd", "4d", 0, 0.5, 0.25], ["Pd", "8g", 0, 0.5, 0.0846], ["Ga", "2b", 0, 0, 0.5], ["Te", "4e", 0, 0, 0.1656]]}}, "notes_on_the_results": {"notes": ["Through its 4 Te, Pd2 shares edges with 6 Pd, and corners with 16 Pd (Pd–Te–Pd 94 to 179°). Through its 2 Te, Pd3 shares an edge with 1 Pd, and corners with 12 Pd (Pd–Te–Pd 64 to 179°). That count leaves out Ga.", "The formation energy is relative to fcc Pd (ferromagnetic in r²SCAN, unlike the real metal; the moments lower that metal by about 10 meV per Pd atom), α-Ga and trigonal Te.", "No lower state came from starting with parallel or opposed spins."]}, "run_times": {"relaxation_and_ground_state": ["The learned potential PET-MAD, first guess at the structure, which DFT may not use (10 atoms): 9 s on 4 vCPUs (Intel Xeon).", "r²SCAN single point, 8 runs (10 atoms): from 11 s (200 k-points, light settings) to 34 s (64 k-points, spin-polarised) on 4 vCPUs (Intel Xeon), summing to 2.8 min.", "r²SCAN single point, 3 runs (20 atoms, 100 k-points, spin-polarised, light settings): 10 to 15 s each on 16 vCPUs (AMD EPYC), summing to 40 s.", "r²SCAN relaxation, 2 runs (10 atoms, 5 steps): 8 s (243 k-points) and 16 s (576 k-points) on 16 vCPUs.", "r²SCAN single point with band energies (10 atoms, 256 k-points, bands at 119 k-points): 7 s on 16 vCPUs (AMD EPYC).", "r²SCAN single point with density of states (10 atoms, 147 k-points, 1,176-point k-mesh for the density of states): 21 s on 4 vCPUs (Intel Xeon).", "r²SCAN+SOC single point with density of states (10 atoms, 147 k-points, 1,176-point k-mesh for the density of states): 20 s on 16 vCPUs (AMD EPYC).", "Together these used 38 vCPU-minutes."]}}